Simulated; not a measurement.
{"formula": "BaPt2Cd4", "space_group": "P4_2/mnm", "property": "optical response and colour of a metal", "method": {"name": "r²SCAN", "program": "dft", "known_error": "In our tests on 21 metals, its reflectance near 633 nm missed the measured one by 4 percentage points in the median, but by 19 to 28 in copper, TiN and AuAl₂, and in an earlier test by 38 in VN."}, "notes": ["The spectrum is that of independent particles, without local fields or spin–orbit coupling. The free electrons' damping isn't calculated, but taken as 0.1 eV. The transitions between bands are smeared by 0.1 eV, and their lifetimes, which would smooth peaks and dips, are left out.", "A reflectance is a flat surface's at normal incidence, and the colour is that of its mirror reflection in daylight. They and ε are means over polarisations. The film is free-standing and has that mean ε, and the sunlight is AM1.5G. The sphere is far smaller than the wavelength, and a value for a range is a mean over photon energy. The dip is the lowest clear local minimum from 390 to 750 nm, and its place is only rough.", "The lowest plasmon is taken as the first energy at which ε₁ rises through zero with an ε₂ under 2, or under 5 if that zero is sharp. The strongest peak of energy loss can lie far higher."], "values": {"unscreened_plasma_energy_of_free_electrons_eV": 4.79, "least_unscreened_plasma_energy_over_polarisations_eV": 4.36, "polarisation_of_plasmon_and_onset": "along c", "lowest_plasmon_eV": 7.89, "interband_onset_eV": null, "reflectance_percent": {"450 nm": 50, "550 nm": 55, "633 nm": 65, "650 nm": 64}, "permittivity_at_633_nm": {"ε1": -9.4, "ε2": 18}, "dip_in_reflectance": {"wavelength_nm": 490, "reflectance_percent": 49}, "interband_ε2": {"0.5 eV": 36, "0.75 eV": 26, "1 eV": 26, "1.25 eV": 23, "1.5 eV": 20, "2 eV": 16, "3 eV": 12, "5 eV": 4.0}, "plasmonic_quality_−ε1/ε2_at_633_nm": 0.54, "colour_CIELAB": {"L*": 80, "a*": 6, "b*": 6, "C*": 8}, "sunlight_absorbed_by_an_opaque_piece_percent": 39, "daylight_through_a_10_nm_film_percent": 33, "width_of_hyperbolic_range_eV": 0.0, "absorption_of_a_small_sphere_in_water_um2_per_um3": {"400 to 700 nm": 19, "700 to 1350 nm": 5.9}, "mean_interband_ε2_from_800_to_2500_nm": 26}, "structure": {"cell": {"a": 8.449, "c": 4.451}, "sites": [["Ba", "2a", 0, 0, 0], ["Pt", "4f", 0.2789, 0.2789, 0], ["Cd", "8i", 0.1584, 0.5888, 0]], "relaxed_in": "r²SCAN", "starting_structure": "a measured one from the Crystallography Open Database"}, "ground_state": {"method": "r²SCAN", "program": "dft", "energy_above_hull_meV_per_atom": 0, "magnetic_order": "none"}, "notes_on_the_results": {"notes": ["The free electrons' plasma energy is 4.79 eV (4.4 across c and 5.5 along c). The plasmon is given for light polarised along c, where the crystal conducts best. That polarisation's ε₁ first rises through zero at 6.10 eV, but with an ε₂ of 2.7 that is too damped to count as a plasmon. With such a loss a zero counts only if its width is under a fifth of its energy, and this one's width is 2.07 eV. The lowest zero that is sharp, or has little loss, is the plasmon at 7.89 eV. By axis, the lowest plasmons are: 7.96 eV (a zero at 1.44 eV is too damped) across c and 7.89 eV (a zero at 6.10 eV is too damped) along c.", "For light polarised along c, the ε₂ of the transitions between bands is already over 1 at 0.3 eV, the lowest energy that is looked at, so no onset is given. A clear window, in which it stays under 1 just above the plasmon, is looked for only where the plasmon lies under 5 eV.", "At 633 nm, by axis, ε is −6.3 + 19i across c and −16 + 15i along c. Depending on the polarisation, it reflects 60% across c and 73% along c, a contrast of 13 points.", "The absorption of a small sphere of it in water has no strong, clear peak between 0.5 and 5 eV, but rises to 117 μm² per μm³ by 5 eV. The sphere's plasmon needs ε₁ near −3.5 and a small ε₂.", "From 6.11 eV to 6.47 eV, ε₁ is negative for one polarisation and positive for another, and that is the widest of several such stretches. But to count as hyperbolic it has to be larger in size than ε₂ in both, and no such range is 0.05 eV wide. Within that stretch it comes nearest at 6.27 eV, where ε is −0.50 + 3.0i across c and 0.49 + 3.0i along c."]}, "run_times": {"this_property": ["r²SCAN single point with independent-particle optics (14 atoms, 180 k-points, 45-point k-mesh for the optics, 248 bands, k·p interpolation between the k-points): 2.2 min on 4 vCPUs (AMD EPYC)."]}}